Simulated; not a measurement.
{"formula": "Sr2Pd6CuSi", "space_group": "C2/m", "property": "plasma frequency and Fermi velocity", "method": {"name": "r²SCAN", "program": "The DFT code and BoltzTraP2 26.3.1", "known_error": "In our tests on 28 metals, its plasma frequencies missed the measured ones by 13% in the median and were mostly too high, most of all in the magnets Fe and FeSn, at 1.7 and 2.6 times the measured."}, "notes": ["BoltzTraP2 interpolated the bands from 280 irreducible k-points. The sums over the Fermi surface are at 300 K, without spin–orbit coupling. The plasma frequency is Drude's, unscreened. All electrons are taken to have one mean free path λ, which isn't calculated. Correlations that make electrons heavier are left out."], "values": {"plasma_frequency_eV": 3.69, "rms_fermi_velocity_1e5_m_per_s": 5.72, "resistivity_times_mean_free_path_1e-16_ohm_m2": 21.3, "lowest_plasma_frequency_eV": 3.4, "highest_plasma_frequency_eV": 3.94, "resistivity_times_mean_free_path_along_best_axis_1e-16_ohm_m2": 18.6, "resistivity_times_mean_free_path_along_worst_axis_1e-16_ohm_m2": 24.6}, "structure": {"cell": {"a": 11.66, "b": 5.576, "c": 8.019, "beta": 130.14}, "sites": [["Sr", "4i", 0.2653, 0, 0.8046], ["Pd", "4i", 0.2511, 0, 0.3847], ["Pd", "8j", 0.009, 0.2458, 0.2747], ["Cu", "2a", 0, 0, 0], ["Si", "2d", 0, 0.5, 0.5]], "relaxed_in": "r²SCAN", "starting_structure": "a calculated one from the Alexandria database"}, "ground_state": {"method": "r²SCAN", "program": "dft", "energy_above_hull_meV_per_atom": 102, "magnetic_order": "none"}, "notes_on_the_results": {"notes": ["The plasma frequency is 3.94 eV at 5° from c, 3.71 along b and 3.40 at 5° from the normal to the bc plane, with a root mean square of 3.69. On their own k-mesh, these sums have 0.32 states per eV and atom at the Fermi level.", "The resistivity times λ is 18.6 × 10⁻¹⁶ Ω m² along c, 21.6 along b and 24.6 normal to the bc plane, with a harmonic mean of 21.3."]}, "run_times": {"this_property": ["r²SCAN single point with band energies, 3 runs (10 atoms, 245 k-points): from 10 s (bands at 112 k-points) to 40 s (bands at 320 k-points) on 16 vCPUs, summing to 74 s.", "BoltzTraP2, band interpolation and Boltzmann transport, 2 runs (10 atoms, 3 bands): 3 s (112 irreducible k-points) and 3 s (280 irreducible k-points) on 4 vCPUs (Intel Xeon).", "Together these used 20 vCPU-minutes."]}}